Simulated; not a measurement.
{"formula": "Pd5Cu2Au", "space_group": "I4/mmm", "property": "plasma frequency and Fermi velocity", "method": {"name": "r²SCAN", "program": "The DFT code and BoltzTraP2 26.3.1", "known_error": "In our tests on 28 metals, its plasma frequencies missed the measured ones by 13% in the median and were mostly too high, most of all in the magnets Fe and FeSn, at 1.7 and 2.6 times the measured."}, "notes": ["BoltzTraP2 interpolated the bands from 1063 irreducible k-points. The sums over the Fermi surface are at 300 K, without spin–orbit coupling. The plasma frequency is Drude's, unscreened. All electrons are taken to have one mean free path λ, which isn't calculated. Correlations that make electrons heavier are left out."], "values": {"plasma_frequency_eV": 5.59, "rms_fermi_velocity_1e5_m_per_s": 4.63, "resistivity_times_mean_free_path_1e-16_ohm_m2": 8.36, "lowest_plasma_frequency_eV": 5.39, "highest_plasma_frequency_eV": 5.68, "resistivity_times_mean_free_path_along_best_axis_1e-16_ohm_m2": 8.13, "resistivity_times_mean_free_path_along_worst_axis_1e-16_ohm_m2": 8.84}, "structure": {"cell": {"a": 5.441, "c": 7.813}, "sites": [["Pd", "2a", 0, 0, 0], ["Pd", "8f", 0.25, 0.25, 0.25], ["Cu", "4c", 0, 0.5, 0], ["Au", "2b", 0, 0, 0.5]], "relaxed_in": "r²SCAN", "starting_structure": "a calculated one from the Alexandria database"}, "ground_state": {"method": "r²SCAN", "program": "dft", "energy_above_hull_meV_per_atom": 19, "magnetic_order": "none"}, "notes_on_the_results": {"notes": ["The plasma frequency is 5.68 eV in the ab plane and 5.39 along c, with a root mean square of 5.59. On their own k-mesh, these sums have 0.81 states per eV and atom at the Fermi level.", "The resistivity times λ is 8.13 × 10⁻¹⁶ Ω m² in the ab plane and 8.84 along c, with a harmonic mean of 8.36."]}, "run_times": {"this_property": ["r²SCAN single point with band energies, 2 runs (8 atoms, 7×7×7 k-mesh): 13 s (bands at 66 k-points) and 20 s (bands at 163 k-points) on 4 vCPUs (AMD EPYC).", "r²SCAN single point with band energies, 6 runs (8 atoms, 7×7×7 k-mesh): from 10 s (bands at 405 k-points) to 13 s (bands at 320 k-points) on 16 vCPUs (AMD EPYC), summing to 71 s.", "BoltzTraP2, band interpolation and Boltzmann transport, 4 runs (8 atoms, 10 bands): from 14 s (163 irreducible k-points) to 22 s (1,063 irreducible k-points) on 4 vCPUs (AMD EPYC), summing to 74 s.", "Together these used 26 vCPU-minutes."]}}